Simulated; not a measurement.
{"series": "Reduction of M(V) with 2 × fluoride, at a net charge of −1, to M(IV), with a proton for each electron", "what_changes": "the element M", "about": "These values are gathered from the members' own records, and the series may have further members that aren't given here. A pair of members is compared in the methods that have both. The methods disagree on it if two put it in opposite orders, each by more than any stated margin, and it's otherwise too close to tell if one is within that margin. Signs are counted likewise. A percentage is null where the mean size is within the margin. Agreement between methods doesn't show that they're right.", "quantities": [{"quantity": "standard potential against the hydrogen electrode, in V, with 12 outer waters", "methods_and_checks": ["Single points in def2-TZVPD and SMD water, with any CCSD(T) in a local approximation (DLPNO) and near its basis limit, on B3LYP-D4's structures and vibrations of the lowest forms that a learned potential proposed, at 25 °C. Any CCSD(T) has ωB97M-V's outer waters. All methods share their arrangements, which scatter by about 6 kJ/mol a solute, so small differences between members may be chance. Against 76 potentials that were measured, or follow from measured constants, ωB97M-V's values with 12 outer waters were 0.20 V off on average (34% of their mean size), with a mean error of +0.12. The other methods' average misses were: PBE0-D3(BJ) 0.19, r²SCAN-D4 0.31, CCSD(T) 0.08 (on 12). Between like-charged cases that differ only in the ion or the ligand, the 104 changes were off by 35% of their measured mean size, and 96% of the 83 of 0.2 V or more had the right sign. Within one oxidation state, the 46 changes were off by 14% of their measured mean size, and 100% of the 35 of 0.2 V or more had the right sign. The check of ωB97M-V, whose marks were 0.3 V, 50% and 85%, was passed."], "members": [{"member": "V", "note": "[VO₂F₂]⁻ + H₂O + H⁺ + e⁻ ⇌ [VOF₂(OH)(H₂O)]⁻.", "ωB97M-V": 1.15, "PBE0-D3(BJ)": 0.94, "r²SCAN-D4": 0.51}, {"member": "Mo", "note": "[MoOF₂(OH)₂]⁻ + H₂O + H⁺ + e⁻ ⇌ [MoF₂(OH)₃(H₂O)]⁻.", "ωB97M-V": -0.12, "PBE0-D3(BJ)": -0.32, "r²SCAN-D4": -0.48}, {"member": "W", "note": "[WOF₂(OH)₂]⁻ + H₂O + H⁺ + e⁻ ⇌ [WF₂(OH)₃(H₂O)]⁻.", "ωB97M-V": -0.79, "PBE0-D3(BJ)": -1.02, "r²SCAN-D4": -1.14}], "agreement": {"margin": 0.05, "all methods": {"on_each_member's_sign": {"agree": 3, "disagree": 0}, "on_each_pair's_order": {"agree": 3, "disagree": 0}}, "PBE0-D3(BJ) against ωB97M-V": {"on_each_member's_sign": {"agree": 3, "disagree": 0}, "on_each_pair's_order": {"agree": 3, "disagree": 0}, "mean_difference": -0.213, "mean_absolute_difference_as_percent_of_the_mean_size": 31.1, "mean_absolute_difference_in_changes_between_members_as_percent_of_their_mean_size": 1.5}, "r²SCAN-D4 against ωB97M-V": {"on_each_member's_sign": {"agree": 3, "disagree": 0}, "on_each_pair's_order": {"agree": 3, "disagree": 0}, "mean_difference": -0.45, "mean_absolute_difference_as_percent_of_the_mean_size": 65.5, "mean_absolute_difference_in_changes_between_members_as_percent_of_their_mean_size": 14.9}}}, {"quantity": "standard potential against the hydrogen electrode, in V, with no outer waters", "methods_and_checks": ["Single points in def2-TZVPD and SMD water, with any CCSD(T) in a local approximation (DLPNO) and near its basis limit, on B3LYP-D4's structures and vibrations of the lowest forms that a learned potential proposed, at 25 °C. Each species' form was chosen by ωB97M-V, allowing for outer waters, and so needn't be its lowest without them, or in another method. Against 76 potentials that were measured, or follow from measured constants, ωB97M-V's values with no outer waters were 0.47 V off on average (83% of their mean size), with a mean error of +0.43. The other methods' average misses were: PBE0-D3(BJ) 0.36, r²SCAN-D4 0.27, LC-ωPBE-D3(BJ) 0.44, CCSD(T) 0.29 (on 12). Between like-charged cases that differ only in the ion or the ligand, the 104 changes were off by 29% of their measured mean size, and 99% of the 83 of 0.2 V or more had the right sign. Within one oxidation state, the 46 changes were off by 18% of their measured mean size, and 100% of the 35 of 0.2 V or more had the right sign. The check of ωB97M-V, whose marks were 0.3 V, 50% and 85%, was missed."], "members": [{"member": "V", "note": "[VO₂F₂]⁻ + H₂O + H⁺ + e⁻ ⇌ [VOF₂(OH)(H₂O)]⁻.", "ωB97M-V": 0.64, "PBE0-D3(BJ)": 0.43, "r²SCAN-D4": -0.04, "LC-ωPBE-D3(BJ)": 0.56}, {"member": "Mo", "note": "[MoOF₂(OH)₂]⁻ + H₂O + H⁺ + e⁻ ⇌ [MoF₂(OH)₃(H₂O)]⁻.", "ωB97M-V": -0.47, "PBE0-D3(BJ)": -0.63, "r²SCAN-D4": -0.84, "LC-ωPBE-D3(BJ)": -0.46}, {"member": "W", "note": "[WOF₂(OH)₂]⁻ + H₂O + H⁺ + e⁻ ⇌ [WF₂(OH)₃(H₂O)]⁻.", "ωB97M-V": -1.06, "PBE0-D3(BJ)": -1.19, "r²SCAN-D4": -1.35, "LC-ωPBE-D3(BJ)": -1.03}], "agreement": {"margin": 0.05, "all methods": {"on_each_member's_sign": {"agree": 2, "disagree": 0, "too_close_to_tell": 1}, "on_each_pair's_order": {"agree": 3, "disagree": 0}}, "PBE0-D3(BJ) against ωB97M-V": {"on_each_member's_sign": {"agree": 3, "disagree": 0}, "on_each_pair's_order": {"agree": 3, "disagree": 0}, "mean_difference": -0.167, "mean_absolute_difference_as_percent_of_the_mean_size": 23.0, "mean_absolute_difference_in_changes_between_members_as_percent_of_their_mean_size": 4.7}, "r²SCAN-D4 against ωB97M-V": {"on_each_member's_sign": {"agree": 2, "disagree": 0, "too_close_to_tell": 1}, "on_each_pair's_order": {"agree": 3, "disagree": 0}, "mean_difference": -0.447, "mean_absolute_difference_as_percent_of_the_mean_size": 61.8, "mean_absolute_difference_in_changes_between_members_as_percent_of_their_mean_size": 22.9}, "LC-ωPBE-D3(BJ) against ωB97M-V": {"on_each_member's_sign": {"agree": 3, "disagree": 0}, "on_each_pair's_order": {"agree": 3, "disagree": 0}, "mean_difference": -0.0133, "mean_absolute_difference_as_percent_of_the_mean_size": 5.5, "mean_absolute_difference_in_changes_between_members_as_percent_of_their_mean_size": 6.5}}}]}